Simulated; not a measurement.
{"formula": "TaNbCTe2", "space_group": "P3m1", "property": "optical response and colour of a metal", "method": {"name": "r²SCAN+rVV10", "program": "dft", "known_error": "In our tests on 21 metals, its reflectance near 633 nm missed the measured one by 4 percentage points in the median, but by 19 to 28 in copper, TiN and AuAl₂, and in an earlier test by 38 in VN."}, "notes": ["The spectrum is that of independent particles, without local fields or spin–orbit coupling. The free electrons' damping isn't calculated, but taken as 0.1 eV. The transitions between bands are smeared by 0.1 eV, and their lifetimes, which would smooth peaks and dips, are left out.", "A reflectance is a flat surface's at normal incidence, and the colour is that of its mirror reflection in daylight. They and ε are means over polarisations. The film is free-standing and has that mean ε, and the sunlight is AM1.5G. The sphere is far smaller than the wavelength, and a value for a range is a mean over photon energy. The dip is the lowest clear local minimum from 390 to 750 nm, and its place is only rough.", "Local fields would change ε most for light polarised perpendicular to its layers.", "The lowest plasmon is taken as the first energy at which ε₁ rises through zero with an ε₂ under 2, or under 5 if that zero is sharp. The strongest peak of energy loss can lie far higher. Over 8 eV ε₁ often grazes zero, so the plasmon can be many eV wide, and another zero could have counted. Its energy hasn't been tested against measurement."], "structure": {"cell": {"a": 3.419, "c": 9.775}, "sites": [["Ta", "1a", 0, 0, 0], ["Nb", "1b", "1/3", "2/3", 0.2261], ["C", "1c", "2/3", "1/3", 0.1091], ["Te", "1a", 0, 0, 0.4326], ["Te", "1b", "1/3", "2/3", 0.7943]], "relaxed_in": "r²SCAN+rVV10", "starting_structure": "a calculated one from the Open Quantum Materials Database"}, "values": {"unscreened_plasma_energy_of_free_electrons_eV": 2.39, "least_unscreened_plasma_energy_over_polarisations_eV": 0.98, "polarisation_of_plasmon_and_onset": "across c", "lowest_plasmon_eV": 19.99, "interband_onset_eV": null, "reflectance_percent": {"450 nm": 46, "550 nm": 40, "633 nm": 42, "650 nm": 46}, "permittivity_at_633_nm": {"ε1": 8.3, "ε2": 9.5}, "dip_in_reflectance": {"wavelength_nm": 600, "reflectance_percent": 37}, "interband_ε2": {"0.5 eV": 40, "0.75 eV": 30, "1 eV": 22, "1.25 eV": 17, "1.5 eV": 22, "2 eV": 9.6, "3 eV": 14, "5 eV": 10}, "colour_CIELAB": {"L*": 70, "a*": 0, "b*": -6, "C*": 6}, "sunlight_absorbed_by_an_opaque_piece_percent": 51, "daylight_through_a_10_nm_film_percent": 32, "width_of_hyperbolic_range_eV": 0.0, "absorption_of_a_small_sphere_in_water_um2_per_um3": {"400 to 700 nm": 12, "700 to 1350 nm": 4.2}, "mean_interband_ε2_from_800_to_2500_nm": 25}, "ground_state": {"method": "r²SCAN+rVV10", "program": "dft", "energy_above_hull_meV_per_atom": 25, "magnetic_order": "none"}, "notes_on_the_results": {"notes": ["The free electrons' plasma energy is 2.39 eV (2.8 across c and 1.0 along c). The plasmon is given for light polarised across c, where the crystal conducts best. That polarisation's ε₁ first rises through zero at 0.71 eV, but with an ε₂ of 44 that is too damped to count as a plasmon. The lowest zero that is sharp, or has little loss, is the plasmon at 19.99 eV.", "Up to 8 eV, the mean ε₂ of the transitions between bands has local peaks of 18 at 2.6 eV, 19 at 3.4 eV and 10 at 7.2 eV. For light polarised across c, the ε₂ of the transitions between bands is already over 1 at 0.3 eV, the lowest energy that is looked at, so no onset is given. A clear window, in which it stays under 1 just above the plasmon, is looked for only where the plasmon lies under 5 eV.", "At 633 nm, depending on the polarisation, it reflects 39% across c and 47% along c, a contrast of 8 points.", "Between 0.5 and 5 eV, a small sphere of it in water absorbs with its most prominent peak at 1.93 eV, where its cross-section for each volume is 15 μm² per μm³ and ε is −1.1 + 8.8i for the polarisation that absorbs most. By 5 eV that cross-section has risen further, to 47. The sphere's plasmon needs ε₁ near −3.5 and a small ε₂.", "From 3.43 eV to 4.13 eV, ε₁ is negative for one polarisation and positive for another, and that is the widest of several such stretches. But to count as hyperbolic it has to be larger in size than ε₂ in both, and no such range is 0.05 eV wide. Within that stretch it comes nearest at 3.56 eV, where ε is 4.1 + 12i across c and −4.2 + 20i along c."]}, "run_times": {"this_property": ["r²SCAN+rVV10 single point with independent-particle optics (5 atoms, 845 k-points, 72 bands, k·p interpolation between the k-points): 60 s on 4 vCPUs (AMD EPYC)."]}}